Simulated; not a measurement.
{"formula": "La3Ni2Cu9", "space_group": "Immm", "property": "relaxed structure and formation energy", "method": {"name": "r²SCAN", "program": "dft", "known_error": "On alloys and other crystals with few anions or none in our tests, it missed measured formation enthalpies by 0.05 eV per atom and volumes by 1.5% on average. Its competing phases and elements may have used any of our builds. Put on one zero, their energies agreed within 0.13 meV per atom in nine of ten, but about one magnetic run in fifty ended in another state."}, "notes": ["A learned potential took the relaxation's first steps, and DFT finished it. No distortion of lower symmetry was looked for, except any that an order of spins or orbitals brings, so the crystal may be unstable against one.", "The hull is built from a list of measured and predicted phases of these elements, in the same method. Most of those were relaxed by a learned potential and then loosely by DFT, which in a few left the potential's cell as it was.", "In our tests the cohesive energies of 22 transition metals missed by 0.4 eV per atom on average, and a compound carries its elements' errors in proportion.", "The states at the Fermi level are averaged over about 0.1 eV.", "A label such as La1 counts that element's sites, in the structure's order.", "The formation energy is relative to double hcp La, ferromagnetic fcc Ni and fcc Cu.", "Our list of phases has no other structure of this formula, so none was compared."], "values": {"formation_energy_eV_per_atom": -0.136, "energy_above_hull_meV_per_atom": 48, "cohesive_energy_eV_per_atom": 4.15, "band_gap_eV": 0.0, "states_at_fermi_level_per_eV_per_atom": 0.4, "unenhanced_sommerfeld_coefficient_mJ_per_K2_per_mol_of_atoms": 0.93, "density_g_per_cm3": 7.96, "volume_Å3_per_atom": 16.49, "magnetic_order": "none", "dimensions_of_bonding": 3, "is_polar": false, "nearest_neighbours_Å": {"Cu–Cu": 2.44, "Ni–Cu": 2.5, "La–Cu": 2.88, "La–Ni": 2.93}, "neighbours": {"La1": "12 Cu (4 at 2.88 and 8 at 3.28 Å), 4 Ni at 3.49 Å and 2 La at 3.75 Å", "La2": "2 Ni at 2.93 Å, 14 Cu at 3.00 to 3.48 Å and 1 La at 3.75 Å", "Ni": "8 Cu (4 at 2.50, 2 at 2.52 and 2 at 2.72 Å) and 2 La at 2.93 Å", "Cu1": "4 Cu at 2.44 Å, 4 Ni at 2.72 Å and 4 La at 3.13 Å", "Cu2": "5 Cu at 2.44 to 2.72 Å, 2 Ni at 2.50 Å and 4 La (1 at 2.88, 2 at 3.06 and 1 at 3.48 Å)", "Cu3": "4 Cu (2 at 2.48, 1 at 2.69 and 1 at 2.82 Å), 1 Ni at 2.52 Å and 5 La (2 at 3.00, 1 at 3.15 and 2 at 3.28 Å)"}, "shortest_distances_of_other_pairs_Å": {"Ni–Ni": 3.51}, "lowest_mixture_of_other_formulas": [{"formula": "LaNiCu4", "space_group": "P-6m2", "share_of_atoms": 0.571, "formation_energy_eV_per_atom": -0.174, "structure_is_by_analogy": true}, {"formula": "LaCu2", "space_group": "P6/mmm", "share_of_atoms": 0.286, "formation_energy_eV_per_atom": -0.195, "structure_is_from": "the Materials Project"}, {"formula": "LaNi2Cu3", "space_group": "P6/mmm", "share_of_atoms": 0.143, "formation_energy_eV_per_atom": -0.204, "structure_is_from": "the Materials Project"}], "energy_above_that_mixture_meV_per_atom": 48}, "structure": {"cell": {"a": 4.159, "b": 9.108, "c": 12.188}, "sites": [["La", "2a", 0, 0, 0], ["La", "4i", 0, 0, 0.3079], ["Ni", "4h", 0, 0.1927, 0.5], ["Cu", "2d", 0.5, 0, 0.5], ["Cu", "8l", 0, 0.2782, 0.1118], ["Cu", "8l", 0, 0.345, 0.3271]], "relaxed_in": "r²SCAN", "before_relaxation": {"source": "a calculated one from the Alexandria database", "space_group": "Immm", "cell": {"a": 4.231, "b": 9.126, "c": 12.232}, "sites": [["La", "2a", 0, 0, 0], ["La", "4i", 0, 0, 0.3095], ["Ni", "4h", 0, 0.1952, 0.5], ["Cu", "2d", 0.5, 0, 0.5], ["Cu", "8l", 0, 0.2774, 0.1143], ["Cu", "8l", 0, 0.3503, 0.3277]]}}, "notes_on_the_results": {"notes": ["The relaxed crystal is itself among the listed phases, one from Alexandria.", "No lower state came from starting with parallel or opposed spins."]}, "run_times": {"relaxation_and_ground_state": ["The learned potential PET-OMat, first guess at the structure, which DFT may not use (14 atoms): 7 s on 4 vCPUs (Intel Xeon).", "r²SCAN single point, 8 runs (14 atoms): from 17 s (135 k-points, light settings) to 65 s (135 k-points, spin-polarised, light settings) on 4 vCPUs (AMD EPYC), summing to 3.8 min.", "r²SCAN single point, 5 runs: from 16 s (14 atoms, 400 k-points) to 41 s (28 atoms, 80 k-points, spin-polarised, light settings) on 16 vCPUs (AMD EPYC), summing to 2.6 min.", "r²SCAN relaxation, 2 runs (14 atoms): 16 s (160 k-points, 5 steps) and 27 s (400 k-points, 4 steps) on 16 vCPUs (AMD EPYC).", "r²SCAN single point with band energies (14 atoms, 288 k-points, bands at 193 k-points): 27 s on 16 vCPUs (AMD EPYC).", "Together these used 76 vCPU-minutes."]}}